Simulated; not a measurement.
{"material": "Pm-3m FeCo(110) on Fm-3m ThSe(100)", "family": "joints between two conductors", "design": {"substrate": "ThSe", "film": "FeCo", "fit": 1}, "method": "One abrupt interface between two stoichiometric slabs in vacuum, at 0 K, with the film strained to the substrate. Indices are on the axes of each space group's standard setting. Each crystal was relaxed beforehand in r²SCAN+rVV10 in VASP. The learned potential PET-MAD ranked its faces and endings, and with D3 chose the arrangement, and but for magnetic metals and some other magnets set the film's thinning and inner displacements and each slab's far face, which DFT holds as they are. r²SCAN+rVV10 in our DFT code (PAW, 480 eV, dipole correction) relaxed up to 6 Å on each side of the interface, and the same atoms of each slab alone, for up to three pairs of endings. The values are those of the pair with the highest work of separation less the cost of its two cuts, which is the potential's less what the bare slabs gain in DFT.", "check_against_measurements": {"summary": "The works were compared with published values for 30 pairs. The 6 pairs of solid elements, whose values rest on estimated surface energies, were 0.27 J/m² off (root mean square), but the 24 of a metal on a carbide, nitride or boride, mostly measured as liquid drops and then raised by 28% (the median by which the solid metals' calculated surface energies exceed their liquids' measured surface tensions), were 1.3 J/m² too high on average, and their differences hardly beat predicting none (1.15 against 1.26 J/m²). The work functions of 41 faces, nearly all of elements, were 0.31 eV off, and 0.11 eV too low on average. Works between other compounds, and the distance, are unchecked. About a fifth of the library was added after this comparison: most of its magnets, ordered alloys and semimetals, every crystal of over 24 atoms, and those with Pr, Nd or a noble gas.", "properties": {"work of separation": {"bar": "missed, with an error in a change of 1.18 J/m², against a bar of 0.45 and 1.44 for predicting no change", "least_change_taken_as_resolved": "1.45 J/m²"}, "contact potential": {"bar": "missed, with an error in a change of 0.41 eV, against a bar of 0.30 and 0.82 for predicting no change", "least_change_taken_as_resolved": "0.45 eV"}}}, "warnings": ["Nothing tests how far the two crystals would react in time, or whether this interface could be grown. Other faces, endings or oxygen contents can give very different values."], "substrate": {"formula": "ThSe", "space_group": "Fm-3m", "lattice_lengths_A": [5.926, 5.926, 5.926], "face": "(100)", "cells_in_the_ending": 1, "outer_planes_before_relaxing": "ThSe, ThSe at 3.0 Å", "on_the_relaxed_bare_face": "each element's outermost atom lies at a depth of 0.0 Å for Se and 0.6 Å for Th", "bare_work_function_eV": 2.69}, "film": {"formula": "FeCo", "space_group": "Pm-3m", "lattice_lengths_A": [2.828, 2.828, 2.828], "face": "(110)", "cells_in_the_ending": 1, "outer_planes_before_relaxing": "FeCo, FeCo at 2.0 Å", "on_the_relaxed_bare_face": "each element's outermost atom lies at a depth of 0.0 Å for Fe and 0.1 Å for Co", "note": "The lattice lengths are the unstrained crystal's, and the bare levels the strained film's.", "bare_work_function_eV": 4.96}, "fit": "3 cells of FeCo(110) on 2 of ThSe(100), with [1-10] along [011], in 35.1 Å² and 52 atoms; the film is strained by +4.8% and −1.2% in the plane and −2.0% along its normal", "values": {"work_of_separation_J_per_m2": 2.44, "shortest_distance_across_A": 2.53, "contact_potential_eV": 2.27}, "standard_errors": {}, "definitions": {"work_of_separation_J_per_m2": "The energy to part the interface into two relaxed slabs, with the film still strained.", "shortest_distance_across_A": "The shortest distance between an atom of the substrate and one of the film.", "contact_potential_eV": "The film's work function less the substrate's, on the bare faces that join."}, "search": ["the learned potential PET-MAD, with D3's dispersion, relaxed 32 placings, and has a work of separation of 2.76 J/m² for this one", "ThSe ends, before relaxing and in one cell of its face, in ThSe, ThSe at 3.0 Å", "FeCo ends, before relaxing and in one cell of its face, in FeCo, FeCo at 2.0 Å", "the potential has no spin, and was given Cr in place of Fe and Ni in place of Co", "in the search, ferromagnetic FeCo kept its bulk's structure throughout"], "other_endings": [], "bonding": "shortest distance across 2.53 Å (Fe–Se, the film's atom first); contacts within 1.17 times their covalent radii and 0.7 Å of both atoms' shortest: Fe–Se 8.5 per nm² at 2.53–2.66 Å, Co–Th 11.4 per nm² at 2.71–3.27 Å, Fe–Th 11.4 per nm² at 3.30–3.31 Å", "structure": {"cell_A": [[4.191, 0.0, 0.0], [0.0, 8.381, 0.0], [0.0, 0.0, 34.56]], "symbols": "Th Se Th Se Th Se Th Se Th Se Th Se Th Se Th Se Fe Co Fe Co Fe Co Fe Co Fe Co Fe Co Fe Co Fe Co Fe Co Fe Co Fe Co Fe Co Fe Co Fe Co Fe Co Fe Co Fe Co Fe Co", "substrate_atoms": 16, "positions_from_the_learned_potential_A": [[2.12, 2.02, 7.13], [0.02, 8.31, 6.52], [0.01, 8.35, 9.62], [2.11, 2.06, 9.98], [2.13, 2.12, 12.88], [0.04, 0.01, 12.69], [0.03, 8.37, 15.79], [2.13, 2.13, 15.77], [2.12, 6.21, 7.13], [0.02, 4.12, 6.52], [0.01, 4.16, 9.62], [2.11, 6.25, 9.98], [2.13, 6.31, 13.08], [0.04, 4.22, 12.69], [0.03, 4.27, 15.79], [2.13, 6.32, 16.14], [0.04, 7.72, 28.04], [2.14, 0.73, 28.04], [2.14, 7.72, 26.08], [0.04, 0.73, 26.08], [0.04, 7.72, 24.12], [2.14, 0.73, 24.12], [2.14, 7.72, 22.16], [0.04, 0.73, 22.16], [0.04, 7.72, 20.2], [2.14, 0.73, 20.2], [2.14, 7.72, 18.24], [0.04, 0.73, 18.24], [0.04, 2.13, 28.04], [2.14, 3.53, 28.04], [2.14, 2.13, 26.08], [0.04, 3.53, 26.08], [0.04, 2.13, 24.12], [2.14, 3.53, 24.12], [2.14, 2.13, 22.16], [0.04, 3.53, 22.16], [0.04, 2.13, 20.2], [2.14, 3.53, 20.2], [2.14, 2.13, 18.24], [0.04, 3.53, 18.24], [0.04, 4.92, 28.04], [2.14, 6.32, 28.04], [2.14, 4.92, 26.08], [0.04, 6.32, 26.08], [0.04, 4.92, 24.12], [2.14, 6.32, 24.12], [2.14, 4.92, 22.16], [0.04, 6.32, 22.16], [0.04, 4.92, 20.2], [2.14, 6.32, 20.2], [2.14, 4.92, 18.24], [0.04, 6.32, 18.24]], "relaxed_positions_A": [[2.12, 2.02, 7.13], [0.02, 8.31, 6.52], [0.01, 8.35, 9.62], [2.11, 2.06, 9.98], [2.11, 2.09, 12.83], [0.02, -0.02, 12.68], [0.02, 8.38, 15.86], [2.12, 2.11, 15.7], [2.12, 6.21, 7.13], [0.02, 4.12, 6.52], [0.01, 4.16, 9.62], [2.11, 6.25, 9.98], [2.11, 6.28, 13.03], [0.02, 4.19, 12.68], [0.02, 4.22, 15.86], [2.12, 6.3, 16.08], [0.03, 7.7, 28.24], [2.12, 0.71, 28.24], [2.12, 7.7, 26.28], [0.03, 0.71, 26.28], [0.03, 7.7, 24.32], [2.12, 0.71, 24.32], [2.12, 7.7, 22.33], [0.03, 0.71, 22.34], [0.03, 7.68, 20.35], [2.12, 0.72, 20.33], [2.12, 7.72, 18.33], [0.03, 0.7, 18.48], [0.03, 2.11, 28.24], [2.12, 3.51, 28.24], [2.12, 2.11, 26.28], [0.03, 3.51, 26.28], [0.03, 2.11, 24.32], [2.12, 3.51, 24.32], [2.12, 2.11, 22.33], [0.03, 3.51, 22.34], [0.03, 2.11, 20.37], [2.12, 3.5, 20.33], [2.12, 2.11, 18.23], [0.03, 3.52, 18.48], [0.03, 4.9, 28.24], [2.12, 6.3, 28.24], [2.12, 4.9, 26.28], [0.03, 6.3, 26.28], [0.03, 4.9, 24.32], [2.12, 6.3, 24.32], [2.12, 4.9, 22.33], [0.03, 6.3, 22.34], [0.03, 4.92, 20.35], [2.12, 6.3, 20.33], [2.12, 4.88, 18.33], [0.03, 6.3, 18.38]], "largest_force_eV_per_A": 0.053}, "run_times": ["structure search with the learned potential PET-MAD and D3 (52 atoms): 82 s on 16 vCPUs (AMD EPYC).", "r²SCAN+rVV10 relaxation of a slab in our DFT code, 3 runs (16 to 52 atoms): 52 to 907 s each on 16 vCPUs (Intel Xeon).", "r²SCAN+rVV10 single point of a slab in our DFT code, 3 runs (16 to 52 atoms): 30 to 255 s each on 16 vCPUs (Intel Xeon)."]}